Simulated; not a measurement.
{"formula": "SrMg4ZnIn2", "space_group": "R-3m", "property": "Bader charges", "method": {"name": "r²SCAN, with Bader's analysis of the density", "program": "our DFT code", "known_error": "In our tests on over 100 crystals, our DFT code's and VASP's mean charges of an element differed by 0.01 e in the median, and by about 0.3 e at most, in perchlorates, where our DFT code's match a calculation with all the electrons."}, "notes": ["Sites are numbered by element in the order of the structure's list, and are given only where an element's atoms differ by 0.05 e or more.", "A Bader charge is not an oxidation state: in a salt it's usually smaller, and in an alloy it also counts how the atoms share the space.", "Our own script averages the atoms' charges, and gives any maximum of the density on a bond between two like atoms of a non-metal or metalloid to those atoms.", "Electrons between the atoms, as in an electride, count as an atom's unless the density has a maximum there."], "values": {"mean_charges_e": {"Sr": 1.25, "Mg": 1.29, "Zn": -1.65, "In": -2.37}, "charges_of_unlike_sites_e": {"Mg1": 1.41, "Mg2": 1.16}, "mean_basin_volumes_Å3": {"Sr": 22.1, "Mg": 10.3, "Zn": 33.2, "In": 49.8}}, "structure": {"cell": {"a": 4.944, "c": 27.761}, "sites": [["Sr", "3a", 0, 0, 0], ["Mg", "6c", 0, 0, 0.135], ["Mg", "6c", 0, 0, 0.4046], ["Zn", "3b", 0, 0, 0.5], ["In", "6c", 0, 0, 0.2522]], "relaxed_in": "r²SCAN", "starting_structure": "a calculated one from the Alexandria database"}, "ground_state": {"method": "r²SCAN", "program": "our DFT code", "energy_above_hull_meV_per_atom": 108, "magnetic_order": "none"}, "run_times": {"this_property": ["Our DFT code, r²SCAN single point with Bader charges (8 atoms, 500 k-points): 16 s on 4 vCPUs (AMD EPYC)."]}}